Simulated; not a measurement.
{"formula": "K2NpI4Cl2", "space_group": "C2/m", "property": "Mössbauer parameters", "of": {"nucleus": "237Np"}, "method": {"name": "r²SCAN", "program": "dft", "known_error": "In our tests its isomer shifts missed 6 measured ones by 6 mm/s on average, of a range of 92."}, "notes": ["The parameters are for atoms at rest. They are calculated with harder PAW data than usual. Velocities are for the γ ray of 59.54 keV. They are calculated without the U, on the structure and in the magnetic order that r²SCAN+U gave. The coupling is eQVzz, for the ground level's tabulated quadrupole moment Q of +3886 mb (Stone, IAEA, INDC(NDS)-0833, 2021).", "The isomer shift is against NpAl₂, from the density at the nucleus by a straight line that is fitted to the measured shifts of 6 sites. So few sites, of which only one is in a metal, make the known error itself unsure. The one of Np(VI) was missed by 16 mm/s when it was left out of the fit. We haven't compared this nucleus's calculated couplings with measured ones.", "Spin–orbit coupling is left out, which can move the gradients at and beside Np and I. In our tests it moved some heavy elements' by next to nothing, and Bi's in Bi₂Se₃ by over half.", "The gradients are those of the magnetic state, whose order, uneven filling of the orbitals or slight distortion can give a site a gradient or an asymmetry that the structure's symmetry forbids.", "The remaining notes are on the crystal's structure and ground state.", "The ground state's moments on neptunium are the spins alone, without the orbital moments that spin–orbit coupling brings. The real moments on neptunium, and their order, may be quite different, or they may vanish.", "r²SCAN+U can choose the wrong magnetic order, or give one to a crystal that really has none."], "caution": "The crystal's structure or ground state is in some doubt; see the notes after the results.", "values": {"sites": {"Np": {"isomer_shift_mm_per_s": -1, "quadrupole_coupling_mm_per_s": null}}}, "structure": {"cell": {"a": 13.295, "b": 8.372, "c": 8.226, "beta": 127.1}, "sites": [["K", "4i", 0.2468, 0, 0.7726], ["Np", "2a", 0, 0, 0], ["I", "8j", 0.0449, 0.2538, 0.2967], ["Cl", "4i", 0.2363, 0, 0.1505]], "relaxed_in": "r²SCAN+U (U = 1 eV on Np)", "starting_structure": "a calculated one from the Alexandria database"}, "ground_state": {"method": "r²SCAN+U", "program": "dft", "energy_above_hull_meV_per_atom": 52, "magnetic_order": "antiferromagnetic"}, "notes_on_the_results": {"notes": ["At Np the calculation gives a quadrupole coupling eQVzz of −52.85 mm/s, from Vzz = −27.0 towards a neighbouring Cl and η = 0.04, with Vzz in 10²¹ V/m².", "No quadrupole coupling is given as a value, since the f shell may be partly filled, and this calculation can't be relied on for which of its orbitals are filled.", "No hyperfine field is given, since at Np it usually comes mostly from the 5f electrons' orbital moment, which needs spin–orbit coupling.", "The remaining notes are on the crystal's structure and ground state.", "The spins lie 7.9 Å or more apart and hardly couple, so they would be paramagnetic at all but the lowest temperatures.", "The electrons with a U may settle in several states, and this is the lowest that a search found in this cell."]}, "run_times": {"this_property": ["r²SCAN single point, 2 runs (18 atoms, spin-polarised): 44 s (18 k-points) and 2.2 min (60 k-points) on 16 vCPUs (Intel Xeon).", "r²SCAN single point with electric field gradients (18 atoms, 60 k-points, spin-polarised, 800 eV cutoff): 6.0 min on 16 vCPUs (Intel Xeon).", "Together these used 2.4 vCPU-hours."]}}